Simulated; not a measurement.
{"formula": "Pt", "space_group": "I4/mmm", "property": "orbital make-up of the electronic states", "method": {"name": "r²SCAN, with Löwdin's projections of the states", "program": "our DFT code", "known_error": "In our tests on 61 crystals, our DFT code and VASP agreed within 0.05 eV on a centre and 1 point on a share nine times in ten, but another choice of orbitals often changes a share by 10 to 60% of itself, and typically moves a centre by 0.1 eV, or by 0.3 for an early metal's d and 0.7 for a metal's p."}, "notes": ["Our DFT code projects the states on free atoms' orbitals, made orthogonal by Löwdin's method, and our own script averages over energy, so counts and shares are approximate.", "A shell's centre is the mean energy of the middle 80% of its filled states, over all its element's atoms, and its marks are the means around their 10% and 90% points. Its count includes its share of the bonds, so a formally empty shell has one too.", "Energies are from the Fermi level, and states are counted down to −12 eV. A shell may have gaps between its marks, so its centre is a mean and needn't be a level. Weight in a distant band can pull a mark far out, and the centre too.", "Densities of states are of both spins, and are converged to about 5%, except beside narrow peaks and in dips. Those at the Fermi level are averaged over about 0.1 eV, so beside a steep edge they take in its tail.", "The rest of the states lies in shells that aren't named, such as most elements' outer s, or in no orbital, as between the atoms. Most metals' empty p shells aren't projected on, so their neighbours' counts and shares take in part of that weight.", "These states are calculated without spin–orbit coupling, which would split Pt 5d."], "values": {"filled_shells": {"Pt 5d": {"electrons_per_atom": 8.9, "centre_eV": -3.39, "lower_mark_eV": -6.1, "upper_mark_eV": -0.9}}, "states_at_the_fermi_level_per_eV_per_atom": 1.07, "mean_states_per_eV_per_atom_in_ranges_from_the_fermi_level": {"−1.5 to 0 eV": 1.3, "−0.3 to 0 eV": 1.0, "0 to 0.3 eV": 1.19, "0 to 1.5 eV": 0.58}, "shares_at_the_fermi_level_percent": {"Pt 5d": 93, "the rest": 7}, "states_at_the_fermi_level_per_eV_per_atom_of_its_element": {"Pt 5d": 1.0}}, "structure": {"cell": {"a": 3.378, "c": 2.712}, "sites": [["Pt", "2a", 0, 0, 0]], "relaxed_in": "r²SCAN", "starting_structure": "a calculated one from the Alexandria database"}, "ground_state": {"method": "r²SCAN", "program": "our DFT code", "energy_above_hull_meV_per_atom": 0, "magnetic_order": "none"}, "notes_on_the_results": {"notes": ["Within 1.5 eV of the Fermi level the density of states, per eV and atom and averaged over about 0.1 eV, is highest (2.96) at the lower end of that range. Within 1.5 eV of the Fermi level it is lowest (0.25) at +0.95 eV."]}, "run_times": {"this_property": ["Our DFT code, r²SCAN single point with density of states (1 atom, 17×17×17 k-mesh, 31×31×31 k-mesh for the density of states): 10 s on 4 vCPUs (AMD EPYC)."]}}